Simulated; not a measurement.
{"series": "H beside W on the Zn site of amorphous InGaZn₄O₇ in a stack of amorphous HfO₂ on amorphous InGaZn₄O₇, by its depth at interface 1, amorphous InGaZn₄O₇ under amorphous HfO₂", "what_changes": "its depth, and with it the local bonds and strain, which differ from site to site", "about": "These values are gathered from the members' own records, and the series may have further members that aren't given here. A pair of members is compared in the methods that have both. The methods disagree on it if two put it in opposite orders, each by more than any stated margin, and it's otherwise too close to tell if one is within that margin. Signs are counted likewise. A percentage is null where the mean size is within the margin. Agreement between methods doesn't show that they're right.", "quantities": [{"quantity": "the binding energy against the free atoms or radicals, in eV, with the Fermi level at mid-gap in amorphous InGaZn₄O₇", "methods_and_checks": ["Plane-wave PAW DFT, with waves that fade out about a cutoff of 510 eV and end at 561, the one k-point (¼, ¼, ¼) and 0.01 eV of Gaussian smearing. The meta-GGA r²SCAN and the screened hybrid HSE06 each relaxed all the atoms, at a fixed lattice. The learned potential PET-MAD proposed the forms. Each defect is in its lowest held charge, and a group such as OH is whole unless a note says otherwise. A layer's band edges are calculated apart, in the same functional on a k-mesh, and lined up by the potential at its inner atoms. They are the bulk material's, and lack a thin layer's confinement, though a monolayer's are those of the lone sheet. A crystal's have r²SCAN's shift from spin–orbit coupling, which nothing else has, and a glass's lie in the tails of its bands. Against 10 measured activation energies of H₂'s reaction with dangling bonds and of the H's loss, with zero-point terms, HSE06 was 0.35 eV off on average (16% of their size). That missed our marks, but beat predicting no change between like cases. The others' mean misses were: HISS 0.36 eV (17%), r²SCAN 0.39 eV (18%). At the Si and Ge of a channel, its barriers counted from H₂ in the gas were on average 0.33 eV too low (21%), and its energies to free an H atom 0.48 eV too high (18%). Some of the measured barriers count from H₂ dissolved in the oxide, which could move that first error by 0.1 eV (6%) either way. Those are all in Si, SiGe, SiC or SiO₂, and no other material's, passivant's or step's energy was checked. r²SCAN's anharmonic X–H stretches were on average 2.6% from 12 measured ones, some of them on free surfaces. That failed our check, as it did no better between like cases than predicting no change. Against 10 measured levels of dangling bonds at Si and SiC under SiO₂, HSE06 was 0.58 eV off on average (28% of the gap). That failed our check, as it did no better between like cases than predicting no change. On Si its +1/0 levels were on average 0.31 eV too low (28%), and its 0/−1 levels 0.13 eV too high (12%). On SiC those of a C adatom over a second-layer C, which may not be the measured centre, were 2.01 eV too high (62%). Against 46 measured levels of main-group defects in bulk crystals, placed in the middle of such stacks' channels, HSE06 gave a value for 43, and was 0.13 eV off on average (7% of the gap). That missed our marks, but beat predicting no change between like cases. Against 24 measured levels of transition metals placed likewise, HSE06 was 0.18 eV off on average (13% of the gap). That passed our check. Against 9 measured levels in insulators, which are less surely assigned, HSE06 gave a value for 7, and was 0.54 eV off on average (8% of the insulator's calculated gap), mostly too low. That missed our marks, but beat predicting no change between like cases. Against 36 measured valence offsets at insulators, HSE06 was 0.73 eV off on average (36% of their size), mostly too low. That missed our marks, but beat predicting no change between like cases. HSE06's isotropic hyperfine couplings were a median of 22% from 9 measured ones. That missed our marks, but beat predicting no change between like cases."], "members": [{"member": "at a depth of -0.3 Å (Zn26, which was bonded to four O)", "note": "At mid-gap HSE06 has the charge +4 when bare, and +5 with the passivant. In HSE06's charge +5 and +4 the passivant isn't bonded to W264, as it is in the rest. A level between the two sorts moves the passivant, which may have a barrier. Bare: In HSE06 these atoms have left their sites in the clean stack, by up to 2.2 Å: in charge +4, +3 and +2, O217 and O256. The energies and levels of such a charge include that rearrangement. Bare: In charge +3 and +2 the atoms ended in different forms in HSE06 and r²SCAN, so part of their difference is one of structure. Bare: In HSE06's charge +4, +3 and +2 the stack has rebonded well beyond the defect, and an atom over 5 Å away has moved by over 1 Å. Its energy and levels include that rearrangement. With the passivant: In HSE06 these atoms have left their sites in the clean stack, by up to 2.2 Å: in charge +5, +4, +3 and +2, O217 and O256; in charge +1, Zn62. The energies and levels of such a charge include that rearrangement. With the passivant: In charge +2 the atoms ended in different forms in HSE06 and r²SCAN, so part of their difference is one of structure. With the passivant: In HSE06's charge +5, +4 and +1 the stack has rebonded well beyond the defect, and an atom over 5 Å away has moved by over 1 Å. Its energy and levels include that rearrangement."}, {"member": "at a depth of 2.7 Å (Zn28, which was bonded to four O)", "note": "At mid-gap HSE06 has the charge +4 when bare, and +5 with the passivant. Bare: In HSE06's charge +4 the stack has rebonded well beyond the defect, and an atom over 5 Å away has moved by over 1 Å. Its energy and levels include that rearrangement. With the passivant: In HSE06 these atoms have left their sites in the clean stack, by up to 2.2 Å: in charge +5, Zn24 and O137; in charge +4, +3 and +2, W264, Zn24 and O137. The energies and levels of such a charge include that rearrangement. With the passivant: In charge +4 the atoms ended in different forms in HSE06 and r²SCAN, so part of their difference is one of structure. With the passivant: In HSE06's charge +5, +4, +3 and +2 the stack has rebonded well beyond the defect, and an atom over 5 Å away has moved by over 1 Å. Its energy and levels include that rearrangement."}, {"member": "at a depth of 6.2 Å (Zn47, which was bonded to four O)", "note": "At mid-gap HSE06 has the charge +4 when bare, and +5 with the passivant. In HSE06's charge +5, +4 and +3 the passivant isn't bonded to W264, as it is in the rest. A level between the two sorts moves the passivant, which may have a barrier. This site's other passivants may count from the higher form, so their energies needn't compare with these. Bare: In HSE06 these atoms have left their sites in the clean stack, by up to 2.7 Å: in charge +4, In21, Zn28, O83, O131, O143, O230, O238 and O240; in charge +3, Zn28, O131 and O240. The energies and levels of such a charge include that rearrangement. Bare: In charge +3 the atoms ended in different forms in HSE06 and r²SCAN, so part of their difference is one of structure. Bare: In HSE06's charge +4 and +3 the stack has rebonded well beyond the defect, and an atom over 5 Å away has moved by over 1 Å. Its energy and levels include that rearrangement. With the passivant: In HSE06 these atoms have left their sites in the clean stack, by up to 2.8 Å: in charge +5, In21, Zn28, O83, O131, O143, O230, O238 and O240; in charge +4, Zn43, O230 and O240; in charge +3, Zn43 and O240. The energies and levels of such a charge include that rearrangement. With the passivant: In charge +3 the atoms ended in different forms in HSE06 and r²SCAN, so part of their difference is one of structure. With the passivant: In HSE06's charge +5, +4 and +3 the stack has rebonded well beyond the defect, and an atom over 5 Å away has moved by over 1 Å. Its energy and levels include that rearrangement."}]}, {"quantity": "the energy that passivation takes up, in eV, with atoms exchanged with their elements and the Fermi level at mid-gap in amorphous InGaZn₄O₇", "methods_and_checks": ["Plane-wave PAW DFT, with waves that fade out about a cutoff of 510 eV and end at 561, the one k-point (¼, ¼, ¼) and 0.01 eV of Gaussian smearing. The meta-GGA r²SCAN and the screened hybrid HSE06 each relaxed all the atoms, at a fixed lattice. The learned potential PET-MAD proposed the forms. Each defect is in its lowest held charge, and a group such as OH is whole unless a note says otherwise. A layer's band edges are calculated apart, in the same functional on a k-mesh, and lined up by the potential at its inner atoms. They are the bulk material's, and lack a thin layer's confinement, though a monolayer's are those of the lone sheet. A crystal's have r²SCAN's shift from spin–orbit coupling, which nothing else has, and a glass's lie in the tails of its bands. Against 10 measured activation energies of H₂'s reaction with dangling bonds and of the H's loss, with zero-point terms, HSE06 was 0.35 eV off on average (16% of their size). That missed our marks, but beat predicting no change between like cases. The others' mean misses were: HISS 0.36 eV (17%), r²SCAN 0.39 eV (18%). At the Si and Ge of a channel, its barriers counted from H₂ in the gas were on average 0.33 eV too low (21%), and its energies to free an H atom 0.48 eV too high (18%). Some of the measured barriers count from H₂ dissolved in the oxide, which could move that first error by 0.1 eV (6%) either way. Those are all in Si, SiGe, SiC or SiO₂, and no other material's, passivant's or step's energy was checked. r²SCAN's anharmonic X–H stretches were on average 2.6% from 12 measured ones, some of them on free surfaces. That failed our check, as it did no better between like cases than predicting no change. Against 10 measured levels of dangling bonds at Si and SiC under SiO₂, HSE06 was 0.58 eV off on average (28% of the gap). That failed our check, as it did no better between like cases than predicting no change. On Si its +1/0 levels were on average 0.31 eV too low (28%), and its 0/−1 levels 0.13 eV too high (12%). On SiC those of a C adatom over a second-layer C, which may not be the measured centre, were 2.01 eV too high (62%). Against 46 measured levels of main-group defects in bulk crystals, placed in the middle of such stacks' channels, HSE06 gave a value for 43, and was 0.13 eV off on average (7% of the gap). That missed our marks, but beat predicting no change between like cases. Against 24 measured levels of transition metals placed likewise, HSE06 was 0.18 eV off on average (13% of the gap). That passed our check. Against 9 measured levels in insulators, which are less surely assigned, HSE06 gave a value for 7, and was 0.54 eV off on average (8% of the insulator's calculated gap), mostly too low. That missed our marks, but beat predicting no change between like cases. Against 36 measured valence offsets at insulators, HSE06 was 0.73 eV off on average (36% of their size), mostly too low. That missed our marks, but beat predicting no change between like cases. HSE06's isotropic hyperfine couplings were a median of 22% from 9 measured ones. That missed our marks, but beat predicting no change between like cases."], "members": [{"member": "at a depth of -0.3 Å (Zn26, which was bonded to four O)", "note": "At mid-gap HSE06 has the charge +4 when bare, and +5 with the passivant. In HSE06's charge +5 and +4 the passivant isn't bonded to W264, as it is in the rest. A level between the two sorts moves the passivant, which may have a barrier. Bare: In HSE06 these atoms have left their sites in the clean stack, by up to 2.2 Å: in charge +4, +3 and +2, O217 and O256. The energies and levels of such a charge include that rearrangement. Bare: In charge +3 and +2 the atoms ended in different forms in HSE06 and r²SCAN, so part of their difference is one of structure. Bare: In HSE06's charge +4, +3 and +2 the stack has rebonded well beyond the defect, and an atom over 5 Å away has moved by over 1 Å. Its energy and levels include that rearrangement. With the passivant: In HSE06 these atoms have left their sites in the clean stack, by up to 2.2 Å: in charge +5, +4, +3 and +2, O217 and O256; in charge +1, Zn62. The energies and levels of such a charge include that rearrangement. With the passivant: In charge +2 the atoms ended in different forms in HSE06 and r²SCAN, so part of their difference is one of structure. With the passivant: In HSE06's charge +5, +4 and +1 the stack has rebonded well beyond the defect, and an atom over 5 Å away has moved by over 1 Å. Its energy and levels include that rearrangement."}, {"member": "at a depth of 2.7 Å (Zn28, which was bonded to four O)", "note": "At mid-gap HSE06 has the charge +4 when bare, and +5 with the passivant. Bare: In HSE06's charge +4 the stack has rebonded well beyond the defect, and an atom over 5 Å away has moved by over 1 Å. Its energy and levels include that rearrangement. With the passivant: In HSE06 these atoms have left their sites in the clean stack, by up to 2.2 Å: in charge +5, Zn24 and O137; in charge +4, +3 and +2, W264, Zn24 and O137. The energies and levels of such a charge include that rearrangement. With the passivant: In charge +4 the atoms ended in different forms in HSE06 and r²SCAN, so part of their difference is one of structure. With the passivant: In HSE06's charge +5, +4, +3 and +2 the stack has rebonded well beyond the defect, and an atom over 5 Å away has moved by over 1 Å. Its energy and levels include that rearrangement."}, {"member": "at a depth of 6.2 Å (Zn47, which was bonded to four O)", "note": "At mid-gap HSE06 has the charge +4 when bare, and +5 with the passivant. In HSE06's charge +5, +4 and +3 the passivant isn't bonded to W264, as it is in the rest. A level between the two sorts moves the passivant, which may have a barrier. This site's other passivants may count from the higher form, so their energies needn't compare with these. Bare: In HSE06 these atoms have left their sites in the clean stack, by up to 2.7 Å: in charge +4, In21, Zn28, O83, O131, O143, O230, O238 and O240; in charge +3, Zn28, O131 and O240. The energies and levels of such a charge include that rearrangement. Bare: In charge +3 the atoms ended in different forms in HSE06 and r²SCAN, so part of their difference is one of structure. Bare: In HSE06's charge +4 and +3 the stack has rebonded well beyond the defect, and an atom over 5 Å away has moved by over 1 Å. Its energy and levels include that rearrangement. With the passivant: In HSE06 these atoms have left their sites in the clean stack, by up to 2.8 Å: in charge +5, In21, Zn28, O83, O131, O143, O230, O238 and O240; in charge +4, Zn43, O230 and O240; in charge +3, Zn43 and O240. The energies and levels of such a charge include that rearrangement. With the passivant: In charge +3 the atoms ended in different forms in HSE06 and r²SCAN, so part of their difference is one of structure. With the passivant: In HSE06's charge +5, +4 and +3 the stack has rebonded well beyond the defect, and an atom over 5 Å away has moved by over 1 Å. Its energy and levels include that rearrangement.", "r²SCAN": -0.6}]}, {"quantity": "the level +5/+4 with the passivant, in eV over the valence edge of amorphous InGaZn₄O₇"}, {"quantity": "the level +4/+3 with the passivant, in eV over the valence edge of amorphous InGaZn₄O₇"}, {"quantity": "the level +3/+2 with the passivant, in eV over the valence edge of amorphous InGaZn₄O₇"}]}